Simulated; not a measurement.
{"formula": "Ni2Ru2Rh", "space_group": "C2/m", "property": "Bader charges", "method": {"name": "r²SCAN, with Bader's analysis of the density", "program": "our DFT code", "known_error": "In our tests on over 100 crystals, our DFT code's and VASP's mean charges of an element differed by 0.01 e in the median, and by about 0.3 e at most, in perchlorates, where our DFT code's match a calculation with all the electrons."}, "notes": ["A Bader charge is not an oxidation state: in a salt it's usually smaller, and in an alloy it also counts how the atoms share the space.", "Our own script averages the atoms' charges, and gives any maximum of the density on a bond between two like atoms of a non-metal or metalloid to those atoms.", "Electrons between the atoms, as in an electride, count as an atom's unless the density has a maximum there."], "structure": {"cell": {"a": 8.228, "b": 3.642, "c": 8.263, "beta": 91.28}, "sites": [["Ni", "4i", 0.0478, 0, 0.3469], ["Ni", "4i", 0.1472, 0, 0.0474], ["Ru", "4i", 0.3513, 0, 0.4543], ["Ru", "4i", 0.45, 0, 0.1461], ["Rh", "4i", 0.2507, 0, 0.7549]], "relaxed_in": "r²SCAN", "starting_structure": "a calculated one from the Alexandria database"}, "values": {"mean_charges_e": {"Ni": 0.06, "Ru": 0.05, "Rh": -0.22}, "mean_basin_volumes_Å3": {"Ni": 10.3, "Ru": 13.7, "Rh": 13.9}}, "ground_state": {"method": "r²SCAN", "program": "our DFT code", "energy_above_hull_meV_per_atom": 88, "magnetic_order": "none"}, "run_times": {"this_property": ["Our DFT code, r²SCAN single point with Bader charges (10 atoms, 800 k-points): 29 s on 16 vCPUs (Intel Xeon)."]}}